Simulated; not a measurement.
{"formula": "CeMoBO6", "space_group": "P2_1/c", "property": "magnetic ordering temperature, exchange couplings and magnons", "method": {"name": "r²SCAN+U (U = 1 eV on Ce and 2.7 eV on Mo) fit to collinear orders' energies, with a classical Monte Carlo", "program": "The DFT code and UppASD 6.0.2", "known_error": "Our tests had too few crystals with such spins to give its error."}, "notes": ["These values belong to the calculated collinear order, which may well not be the real one, and another order would have others.", "The couplings are from the energies of collinear orders, with the relaxed crystal held. 14 runs were made, in cells of up to 72 atoms. The k-meshes have 12 to 24 points.", "The Curie–Weiss temperature is much rougher than an ordering temperature, and can have the wrong sign where couplings compete.", "With the same couplings, quantum spins S would have mean-field and Curie–Weiss temperatures (S + 1)/S times as large as these classical ones.", "With a U the couplings and magnons may still be too strong. Classical spins order too low, which can hide that in the temperature.", "The remaining notes are on the crystal's structure and ground state.", "In our tests on UO₂, CeO₂ and CeF₃, the gap in r²SCAN+U was about 1 to 3 eV too narrow (against the measured gaps in Chen and Kaltsoyannis, J. Phys. Chem. C 126, 11426, 2022; Lukens et al., Chemical Science, 2023; and Itoh et al., Journal of Luminescence, 2009).", "r²SCAN+U can choose the wrong magnetic order, or give one to a crystal that really has none."], "caution": "Some of these results are doubtful; see the notes after them.", "structure": {"cell": {"a": 10.28, "b": 4.15, "c": 11.983, "beta": 116.47}, "sites": [["Ce", "4e", 0.1969, 0.2123, 0.032], ["Mo", "4e", 0.3544, 0.6944, 0.8185], ["B", "4e", 0.0027, 0.6649, 0.8085], ["O", "4e", 0.0028, 0.7299, 0.4135], ["O", "4e", 0.0308, 0.1603, 0.2999], ["O", "4e", 0.2579, 0.7174, 0.1515], ["O", "4e", 0.2638, 0.7214, 0.4119], ["O", "4e", 0.3374, 0.226, 0.3008], ["O", "4e", 0.4584, 0.2299, 0.1066]], "relaxed_in": "r²SCAN+U (U = 1 eV on Ce and 2.7 eV on Mo)", "starting_structure": "a measured one from the Crystallography Open Database"}, "values": {"curie_temperature_K": null}, "ground_state": {"method": "r²SCAN+U", "program": "dft", "energy_above_hull_meV_per_atom": 5, "magnetic_order": "ferromagnetic", "kind_of_order_is_decided_in_this_method": false}, "notes_on_the_results": {"notes": ["The fit is too poor for any of the figures below to be given as a value. Such a misfit comes from couplings of more than two spins, from orbitals that are filled differently in different orders, or from longer couplings than could be fitted.", "They are fitted to E = −Σ J e·e over pairs of unit vectors, so a positive J favours parallel spins. There are 7 couplings, out to 6.8 Å, which take in those of longer bonds. Of the couplings, 4 are too small to tell from none, and taken as none. The fit misses the energies by 0.01 meV per spin, where those energies span 0.08 meV per spin. The spins are Ce 1.0 μB, by the orders' net moments. Spin–orbit coupling is left out, and the functional describes the f moments of Ce badly, so what follows may be far from the truth.", "The chief couplings in meV, each with the first atom's number of such neighbours: Ce–Ce −0.02 (1 at 4.16 Å), +0.01 (2 at 6.43 Å), +0.03 (1 at 6.84 Å).", "All of one atom's couplings add up to: Ce +0.04 meV.", "Cooled in UppASD, the model ends in another collinear order, 0.02 meV per spin below this order. That gain is 42.9% of the cooled state's energy. In that state the Ce–Ce pairs at 4.16 Å that are parallel in this order have a mean cosine of −1.00.", "In a classical Monte Carlo (UppASD) the cooled state orders at 0.16 K, against 0.28 K in mean field. That state isn't the collinear order that was calculated. The Curie–Weiss temperature is +0.16 K for these classical spins.", "The remaining notes are on the crystal's structure and ground state.", "One compound that might be among its lowest competing phases, CeMo₁₆O₄₄ (space group R-3, with 61 atoms in its primitive cell), went uncalculated, so the energy above the hull may be too low.", "The magnetic order is undecided, since the lowest states are too close to rank with confidence."]}, "run_times": {"this_property": ["r²SCAN+U single point, 14 runs (spin-polarised): from 40 s (36 atoms, 24 k-points) to 2.4 min (72 atoms, 12 k-points) on 16 vCPUs (AMD EPYC), summing to 23 min.", "UppASD, classical Heisenberg Monte Carlo temperature scan with the model's ground state (4 spins and 8 couplings per cell, supercells of some thousands of spins): 30 s on 16 vCPUs (AMD EPYC).", "Together these used 6.2 vCPU-hours."]}}